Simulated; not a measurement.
{"formula": "Ba5Mg4In4", "space_group": "I4/m", "property": "plasma frequency and Fermi velocity", "method": {"name": "r²SCAN", "program": "The DFT code and BoltzTraP2 26.3.1", "known_error": "In our tests on 28 metals, its plasma frequencies missed the measured ones by 13% in the median and were mostly too high, most of all in the magnets Fe and FeSn, at 1.7 and 2.6 times the measured."}, "notes": ["BoltzTraP2 interpolated the bands from 1311 irreducible k-points. The sums over the Fermi surface are at 300 K, without spin–orbit coupling. The plasma frequency is Drude's, unscreened. All electrons are taken to have one mean free path λ, which isn't calculated. Correlations that make electrons heavier are left out.", "These are the figures of the magnetic order that is given, and can change much with that order."], "caution": "The crystal's structure or ground state is in some doubt; see the notes after the results.", "values": {"plasma_frequency_eV": 2.21, "rms_fermi_velocity_1e5_m_per_s": 2.97, "resistivity_times_mean_free_path_1e-16_ohm_m2": 32.6, "lowest_plasma_frequency_eV": 1.98, "highest_plasma_frequency_eV": 2.62, "resistivity_times_mean_free_path_along_best_axis_1e-16_ohm_m2": 24.1, "resistivity_times_mean_free_path_along_worst_axis_1e-16_ohm_m2": 39.6, "spin_polarisation_of_current_percent": -9}, "structure": {"cell": {"a": 13.454, "c": 5.098}, "sites": [["Ba", "2a", 0, 0, 0], ["Ba", "8h", 0.2926, 0.3595, 0], ["Mg", "8h", 0.1023, 0.5617, 0], ["In", "8h", 0.0444, 0.2724, 0]], "relaxed_in": "r²SCAN", "starting_structure": "a calculated one from the Alexandria database"}, "ground_state": {"method": "r²SCAN", "program": "dft", "energy_above_hull_meV_per_atom": 50, "magnetic_order": "ferromagnetic", "kind_of_order_is_decided_in_this_method": false}, "notes_on_the_results": {"notes": ["The plasma frequency is 1.98 eV in the ab plane and 2.62 along c, with a root mean square of 2.21.", "The resistivity times λ is 39.6 × 10⁻¹⁶ Ω m² in the ab plane and 24.1 along c, with a harmonic mean of 32.6.", "The mean plasma frequency is 1.49 eV for the majority spin and 1.64 eV for the minority spin, which add in squares. In these sums the two spins have 0.25 and 0.51 states per eV and atom, with root-mean-square velocities of 3.51 and 2.68 × 10⁵ m/s. With one relaxation time, the current's spin polarisation is 9%, in favour of the minority spin.", "The remaining notes are on the crystal's structure and ground state.", "The magnetic order is undecided, since the lowest states are too close to rank with confidence. DFT often gives a metal weak moments that the real one lacks, so this one's may not be real."]}, "run_times": {"this_property": ["r²SCAN single point with band energies, 10 runs (13 atoms, 192 k-points, spin-polarised): from 32 s (bands at 96 k-points) to 1.9 min (bands at 656 k-points) on 16 vCPUs, summing to 13 min.", "BoltzTraP2, band interpolation and Boltzmann transport, 5 runs (13 atoms, 18 bands): from 4 s (96 irreducible k-points) to 17 s (1,311 irreducible k-points) on 4 vCPUs (AMD EPYC), summing to 36 s.", "Together these used 3.5 vCPU-hours."]}}